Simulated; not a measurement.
{"formula": "Y6AgSe5", "space_group": "C2/m", "property": "relaxed structure and formation energy", "method": {"name": "r²SCAN", "program": "dft", "known_error": "On compounds other than oxides and halides in our tests, it missed measured formation enthalpies by 0.06 eV per atom and volumes by 1.6% on average. Its competing phases and elements may have used any of our builds. Put on one zero, their energies agreed within 0.13 meV per atom in nine of ten, but about one magnetic run in fifty ended in another state."}, "notes": ["A learned potential took the relaxation's first steps, and DFT finished it. No distortion of lower symmetry was looked for, except any that an order of spins or orbitals brings, so the crystal may be unstable against one.", "The hull is built from a list of measured and predicted phases of these elements, in the same method. Most of those were relaxed by a learned potential and then loosely by DFT, which in a few left the potential's cell as it was.", "In our tests the cohesive energies of 22 transition metals missed by 0.4 eV per atom on average, and a compound carries its elements' errors in proportion.", "The states at the Fermi level are averaged over about 0.1 eV.", "A label such as Y1 counts that element's sites, in the structure's order.", "The formation energy is relative to fcc Ag, hcp Y (ferromagnetic in r²SCAN, unlike the real metal; the moments lower that metal by about 40 meV per Y atom) and trigonal Se.", "Our list of phases has no other structure of this formula, so none was compared."], "values": {"formation_energy_eV_per_atom": -1.74, "energy_above_hull_meV_per_atom": 0, "cohesive_energy_eV_per_atom": 5.09, "band_gap_eV": 0.0, "states_at_fermi_level_per_eV_per_atom": 0.39, "unenhanced_sommerfeld_coefficient_mJ_per_K2_per_mol_of_atoms": 0.91, "density_g_per_cm3": 5.88, "volume_Å3_per_atom": 24.38, "magnetic_order": "none", "dimensions_of_bonding": 3, "is_polar": false, "nearest_neighbours_Å": {"Ag–Y": 2.87, "Y–Se": 2.89}, "neighbours": {"Ag": "6 Y (4 at 2.87 and 2 at 2.88 Å) [octahedron]", "Y1": "1 Ag at 2.88 Å and 5 Se (2 at 2.89, 1 at 2.92 and 2 at 2.93 Å)", "Y2": "1 Ag at 2.87 Å and 5 Se (1 at 2.89, 2 at 2.90 and 2 at 2.91 Å)", "Se1": "6 Y (4 at 2.91 and 2 at 2.92 Å)", "Se2": "6 Y (2 at 2.89 and 4 at 2.90 Å)", "Se3": "6 Y (2 at 2.89, 2 at 2.91 and 2 at 2.93 Å)"}, "lowest_mixture_of_other_formulas": [{"formula": "YSe", "space_group": "P6_3/mmc", "share_of_atoms": 0.667, "formation_energy_eV_per_atom": -2.01, "structure_is_from": "OQMD"}, {"formula": "Y2AgSe", "space_group": "Cmcm", "share_of_atoms": 0.333, "formation_energy_eV_per_atom": -1.18, "structure_is_from": "Alexandria"}], "energy_above_that_mixture_meV_per_atom": -7}, "structure": {"cell": {"a": 7.105, "b": 12.316, "c": 7.096, "beta": 109.56}, "sites": [["Ag", "2a", 0, 0, 0], ["Y", "4i", 0.248, 0, 0.7511], ["Y", "8j", 0.253, 0.3342, 0.7538], ["Se", "2d", 0, 0.5, 0.5], ["Se", "4g", 0, 0.3347, 0], ["Se", "4h", 0, 0.1703, 0.5]], "relaxed_in": "r²SCAN", "before_relaxation": {"source": "a calculated one from the Alexandria database", "space_group": "C2/m", "cell": {"a": 7.118, "b": 12.358, "c": 7.112, "beta": 109.62}, "sites": [["Ag", "2a", 0, 0, 0], ["Y", "4i", 0.2516, 0, 0.7486], ["Y", "8j", 0.2497, 0.3315, 0.7505], ["Se", "2d", 0, 0.5, 0.5], ["Se", "4g", 0, 0.3346, 0], ["Se", "4h", 0, 0.1681, 0.5]]}}, "notes_on_the_results": {"notes": ["Through its 5 Se, each Y shares edges with 8 Y, and corners with 9 Y (Y–Se–Y 88 to 180°). That count leaves out Ag.", "The YSe in the mixture lies 3 meV per atom below a measured form, which is in space group Fm-3m (COD 1538958).", "The relaxed crystal is itself among the listed phases, one from Alexandria.", "No lower state came from starting with parallel spins. The first, coarse run had moments, which died in the relaxation."]}, "run_times": {"relaxation_and_ground_state": ["The learned potential PET-MAD, first guess at the structure, which DFT may not use (12 atoms): 19 s on 4 vCPUs (AMD EPYC).", "r²SCAN single point, 2 runs (12 atoms): 18 s (5×5×5 k-mesh, light settings) and 22 s (36 k-points, spin-polarised) on 4 vCPUs (AMD EPYC).", "r²SCAN single point, 3 runs (12 atoms): from 13 s (5×5×5 k-mesh, spin-polarised, light settings) to 15 s (288 k-points) on 16 vCPUs (AMD EPYC), summing to 42 s.", "r²SCAN relaxation, 2 runs (12 atoms, 135 k-points, spin-polarised, 5 steps): 36 to 45 s each on 16 vCPUs (AMD EPYC).", "r²SCAN single point with band energies (12 atoms, 180 k-points, bands at 222 k-points): 27 s on 16 vCPUs (AMD EPYC).", "Together these used 44 vCPU-minutes."]}}